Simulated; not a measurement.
{"formula": "Zr2CuAl8", "space_group": "P4/mmm", "property": "optical response and colour of a metal", "method": {"name": "r²SCAN", "program": "dft", "known_error": "In our tests on 21 metals, its reflectance near 633 nm missed the measured one by 4 percentage points in the median, but by 19 to 28 in copper, TiN and AuAl₂, and in an earlier test by 38 in VN."}, "notes": ["The spectrum is that of independent particles, without local fields or spin–orbit coupling. The free electrons' damping isn't calculated, but taken as 0.1 eV. The transitions between bands are smeared by 0.1 eV, and their lifetimes, which would smooth peaks and dips, are left out.", "A reflectance is a flat surface's at normal incidence, and the colour is that of its mirror reflection in daylight. They and ε are means over polarisations. The film is free-standing and has that mean ε, and the sunlight is AM1.5G. The sphere is far smaller than the wavelength, and a value for a range is a mean over photon energy. The dip is the lowest clear local minimum from 390 to 750 nm, and its place is only rough.", "The lowest plasmon is taken as the first energy at which ε₁ rises through zero with an ε₂ under 2, or under 5 if that zero is sharp. The strongest peak of energy loss can lie far higher. Over 8 eV ε₁ often grazes zero, so the plasmon can be many eV wide, and another zero could have counted. Its energy hasn't been tested against measurement."], "structure": {"cell": {"a": 4.112, "c": 10.891}, "sites": [["Zr", "2g", 0, 0, 0.3185], ["Cu", "1a", 0, 0, 0], ["Al", "2e", 0, 0.5, 0.5], ["Al", "2h", 0.5, 0.5, 0.3048], ["Al", "4i", 0, 0.5, 0.1261]], "relaxed_in": "r²SCAN", "starting_structure": "a calculated one from the Alexandria database"}, "values": {"unscreened_plasma_energy_of_free_electrons_eV": 4.47, "least_unscreened_plasma_energy_over_polarisations_eV": 4.27, "polarisation_of_plasmon_and_onset": "none, as they are those of the mean ε", "lowest_plasmon_eV": 16.36, "interband_onset_eV": null, "reflectance_percent": {"450 nm": 53, "550 nm": 50, "633 nm": 55, "650 nm": 56}, "permittivity_at_633_nm": {"ε1": -2.4, "ε2": 18}, "dip_in_reflectance": {"wavelength_nm": 530, "reflectance_percent": 50}, "interband_ε2": {"0.5 eV": 108, "0.75 eV": 57, "1 eV": 45, "1.25 eV": 26, "1.5 eV": 23, "2 eV": 18, "3 eV": 21, "5 eV": 11}, "plasmonic_quality_−ε1/ε2_at_633_nm": 0.13, "colour_CIELAB": {"L*": 76, "a*": 4, "b*": -2, "C*": 4}, "sunlight_absorbed_by_an_opaque_piece_percent": 38, "daylight_through_a_10_nm_film_percent": 25, "width_of_hyperbolic_range_eV": 0.0, "absorption_of_a_small_sphere_in_water_um2_per_um3": {"400 to 700 nm": 13, "700 to 1350 nm": 5.0}, "mean_interband_ε2_from_800_to_2500_nm": 46}, "ground_state": {"method": "r²SCAN", "program": "dft", "energy_above_hull_meV_per_atom": 60, "magnetic_order": "none"}, "notes_on_the_results": {"notes": ["The free electrons' plasma energy is 4.47 eV (4.6 across c and 4.3 along c). The mean ε₁ first rises through zero at 2.09 eV, but with an ε₂ of 17 that is too damped to count as a plasmon. The lowest zero that is sharp, or has little loss, is the plasmon at 16.36 eV.", "Up to 8 eV, the mean ε₂ of the transitions between bands has a local peak of 21 at 2.8 eV. It is already over 1 at 0.3 eV, the lowest energy that is looked at, so no onset is given. A clear window, in which it stays under 1 just above the plasmon, is looked for only where the plasmon lies under 5 eV.", "At 633 nm, depending on the polarisation, it reflects 53% across c and 58% along c, a contrast of 5 points.", "The absorption of a small sphere of it in water has no strong, clear peak between 0.5 and 5 eV, but rises to 43 μm² per μm³ by 5 eV. The sphere's plasmon needs ε₁ near −3.5 and a small ε₂.", "From 2.82 eV to 3.07 eV, ε₁ is negative for one polarisation and positive for another, and that is the widest of several such stretches. But to count as hyperbolic it has to be larger in size than ε₂ in both, and no such range is 0.05 eV wide. Within that stretch it comes nearest at 2.96 eV, where ε is 1.7 + 18i across c and −4.4 + 27i along c."]}, "run_times": {"this_property": ["r²SCAN single point with independent-particle optics (11 atoms, 324 k-points, 162-point k-mesh for the optics, 100 bands, k·p interpolation between the k-points): 59 s on 4 vCPUs (AMD EPYC)."]}}